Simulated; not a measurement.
{"formula": "NdPO4", "space_group": "P2_1/c", "property": "relaxed structure and ground state", "method": {"name": "vdW-DF2", "program": "VASP 6.6.1", "in_general": "The crystal is relaxed with density functional theory in VASP, a plane-wave PAW code, using vdW-DF2, a nonlocal van der Waals functional, with spin. DFT starts from a learned potential's guess (PET-MAD or PET-OMat) where that lies near the starting structure, and from the starting structure too where the guess goes far. A few collinear magnetic orders are tried wherever a moment survives, and the relaxation keeps the starting symmetry unless such an order lowers it. All this is at 0 K, for perfectly ordered crystals, without zero-point energy, spin–orbit coupling or a Hubbard U. VASP gives the energies, forces and stresses, and our own optimiser moves the atoms and the cell, with the stress corrected for the finite cutoff.", "caveats": ["Holding 4f in the core can leave false steps in formation energy against La and Lu, which keep it in the valence. We haven't measured them in vdW-DF2. A frozen 4f shell overstates the lanthanides' contraction. In our r²SCAN tests against measured cells, insulators' volumes were typically 2% too large with Pr or Nd and 1 to 2% too small with Dy to Tm, against 0.5% too large with Y, La or Lu.", "Our PAW files hold the 4f electrons of Nd in the core, as those of a trivalent ion, so its 4f moments and levels are left out unless a method treats that shell by name."]}, "notes": ["Nd is calculated as trivalent, with its 4f electrons held in the core, so their moment and levels are left out.", "Holding 4f in the core can leave false steps in formation energy against La and Lu, which keep it in the valence. We haven't measured them in vdW-DF2. A frozen 4f shell overstates the lanthanides' contraction. In our r²SCAN tests against measured cells, insulators' volumes were typically 2% too large with Pr or Nd and 1 to 2% too small with Dy to Tm, against 0.5% too large with Y, La or Lu."], "values": {"volume_Å3_per_atom": 13.08, "density_g_per_cm3": 5.06, "formation_energy_eV_per_atom": -3.153, "band_gap_eV": 5.53, "least_direct_gap_eV": 5.56, "magnetic_order_without_4f_moments": "none"}, "structure": {"cell": {"a": 6.573, "b": 7.118, "c": 8.317, "beta": 126.22}, "sites": [["Nd", "4e", 0.1856, 0.1565, 0.2824], ["P", "4e", 0.3093, 0.6605, 0.1978], ["O", "4e", 0.1195, 0.6689, 0.6183], ["O", "4e", 0.1892, 0.5053, 0.2501], ["O", "4e", 0.3371, 0.6018, 0.0305], ["O", "4e", 0.4159, 0.2099, 0.1244]], "relaxed_in": "vdW-DF2", "starting_structure": "a measured one from the Crystallography Open Database", "before_relaxation": {"space_group": "P2_1/c", "cell": {"a": 6.405, "b": 6.95, "c": 8.123, "beta": 126.33}, "sites": [["Nd", "4e", 0.1823, 0.1581, 0.2818], ["P", "4e", 0.309, 0.6626, 0.1963], ["O", "4e", 0.1172, 0.6669, 0.6185], ["O", "4e", 0.1928, 0.5046, 0.2498], ["O", "4e", 0.3326, 0.604, 0.0253], ["O", "4e", 0.4122, 0.2153, 0.1249]]}}, "measured": ["Measured at an unlisted temperature: a = 6.405 Å, b = 6.950 Å, c = 8.123 Å and β = 126.33° (Ni et al., American Mineralogist 80, 21, 1995; COD 9001650). The relaxed volume is 7.8% larger. In the measured cell, the relaxed fractional coordinates put every atom within 0.05 Å of its measured place."], "notes_on_the_results": {"notes": ["Relaxed NdPO₄: space group P2_1/c, 24 atoms in the primitive cell, 13.08 Å³ per atom, 5.06 g/cm³", "Neighbours: Nd has 9 O at 2.49 to 2.86 Å [1 more O at 3.31 Å]. P has 4 O (1 at 1.55, 2 at 1.56 and 1 at 1.58 Å). O1 has 1 P at 1.58 Å and 3 Nd (1 at 2.59, 1 at 2.69 and 1 at 2.86 Å). O2 has 1 P at 1.56 Å and 2 Nd at 2.50 and 2.55 Å. O3 has 1 P at 1.56 Å and 2 Nd at 2.49 and 2.58 Å. O4 has 1 P at 1.55 Å and 2 Nd at 2.49 and 2.55 Å.", "Formation energy: −3.153 eV per atom, from double hcp Nd (space group P6_3/mmc), black P (space group Cmce; measured enthalpies start from red P or else from white P, which lies higher) and O₂ molecules.", "Magnetism: no moments survive from a start with parallel spins. Nd's 4f moment is left out, since its 4f electrons are held in the core.", "Band gap (vdW-DF2): 5.53 eV, indirect, from the zone-boundary point k = (0.5, 0, 0) to Γ. The least direct gap is 5.56 eV, at Γ. Here k is in the reciprocal axes of the conventional cell."]}, "run_times": {"this_calculation": ["The learned potential PET-OMat, first guess at the structure, which DFT may not use (24 atoms): 10 s on 4 vCPUs (Intel Xeon).", "VASP, vdW-DF2 single point, 2 runs (24 atoms): 61 s (16 k-points, spin-polarised, light settings) and 1.8 min (72 k-points) on 32 vCPUs.", "The learned potential PET-OMat, finite-difference Hessian to precondition DFT's relaxation (24 atoms): 13 s on 4 vCPUs (AMD EPYC).", "VASP, vdW-DF2 relaxation (24 atoms, 16 k-points, 5 steps): 3.7 min on 32 vCPUs (Intel Xeon).", "VASP, vdW-DF2 single point with band energies (24 atoms, 36 k-points, bands at 109 k-points): 3.9 min on 32 vCPUs (AMD EPYC).", "Together these used 5.6 vCPU-hours."]}}